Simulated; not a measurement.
{"molecule": "SbOBr2", "what": "The cross section and rate for the ionisation of dibromooxoantimony by electrons, with its polarisability, in the gas", "formula": "Br2OSb", "about": "Each species is calculated as one molecule in vacuum, in its lowest form found. Molecules are chosen to fill series, and some have never been made.", "series": ["The ions of MOBr2, in the gas", "The ions of Sb(O)X2, in the gas", "The ions of SbOBrₙ, in the gas"], "method": {"structure": "The lowest form found of the neutral, a doublet, from starts that the learned potential OrbMol-v2 proposed. It was relaxed in ωB97X-D3(BJ), in PySCF.", "cross_section": "The binary-encounter-Bethe (BEB) model of Kim and Rudd (Phys. Rev. A 50, 3954), a formula with no fitted constant, on the binding and kinetic energies of Hartree–Fock orbitals from PySCF 2.15.1. Those are in def2-TZVP. The level with the largest share (48%) of the orbital that ωB97X-D3(BJ)'s ion lacks is moved to ωB97M-V's vertical ionisation energy, as is any that lies above that, and the others keep Hartree–Fock's energies, which are often too deep. The rates depend strongly on those levels, so they're rougher than the peak. It's the total over all the ions that a collision gives, but leaves out excitation followed by autoionisation. Orbitals of like energies are listed together. Atoms beyond Ne have that basis uncontracted, and SBKJC core potentials, after Huo and Kim (Chem. Phys. Lett. 319, 576). Ionisation from those cores is left out.", "on_G₀W₀'s_levels": "The same sum, on ωB97X-D3(BJ)'s orbitals in that basis, with their binding energies from PySCF's G₀W₀ (density-fitted, by analytic continuation), and with no level moved. Each estimates a band of the photoelectron spectrum, without spin–orbit coupling, though beyond about 20 eV a real band often breaks up into satellites. Levels that DFT puts deeper than 40 eV only keep DFT's energies, and are marked so. A level's make-up is Löwdin's, in the free atoms' orbitals. Each spin has levels of its own, which only roughly stand for the ion's multiplets.", "dipole_and_polarisability": "ωB97M-V without its VV10 term, in PySCF, with all electrons in x2c-TZVPPall and diffuse functions. The polarisability is the electronic part alone, from the dipole in small static fields."}, "checks_against_measurements": ["On 13 measured peak cross sections of main-group molecules (etchants, CO2 and halides of Si, Ga, Ge and Sn), BEB on Hartree–Fock's levels is off by a mean of 1.54 Å² (20.6%), and it misses the limits that were set beforehand (20% in values, 50% in their differences, and 85% of those with the right sign). Its mean signed error is -9.8%, and its largest is 3.71 Å². Its differences between related molecules are 38% off, and 10 of the 11 that are clearly not zero have the right sign. On those 13, BEB on G₀W₀'s levels is off by 22.7%, and misses the limits too. On 7 more (alcohols, oxides of nitrogen and C2H2), which are too few to judge, the two are off by 12.5% and 20.6%, or 16.1% and 19.5% with a rough value for SiMe4.", "The rates, and the cross sections away from the peak, aren't checked.", "On 240 measured photoelectron bands up to 20 eV, of 50 small closed-shell molecules with no metal (matched in order), G₀W₀ is off by a mean of 0.24 eV (1.6%) and at most 1.0 eV, which passes the limit of 3% that was set beforehand. On 58 measured first bands of closed shells, many with heavy atoms, G₀W₀ is off by a mean of 0.15 eV (1.3%) and at most 0.5 eV, which passes the limit of 3% that was set beforehand. Radicals' aren't checked.", "On 16 measured polarisabilities (of hydrides, halides, three metallocenes and OsO4), ωB97M-V is off by a mean of 0.31 Å³ (3.6%), which passes the limit of 6% that was set beforehand, as do its trends. It had no case like this one, so this counts as unchecked."], "doubts": ["Some of these results are doubtful; see the notes after them."], "vertical_ionisation_energy_eV": {"ωB97M-V": 10.2, "PBE0-D3(BJ)": 10.07, "r²SCAN-D4": 9.98, "B2GP-PLYP-D3(BJ)": 10.13, "CCSD(T)": 10.2}, "Hartree–Fock_orbitals_[binding_eV,kinetic_eV,electrons]": [[10.6, 19.1, 2], [11.4, 19.0, 2], [11.8, 19.5, 2], [12.1, 19.2, 2], [12.9, 15.6, 2], [13.0, 30.9, 1], [13.4, 23.6, 1], [14.7, 39.5, 1], [14.9, 42.1, 1, "moved to the ionisation energy"], [15.6, 41.4, 1], [15.9, 54.6, 1], [18.3, 63.3, 1], [19.7, 23.0, 1], [20.1, 26.4, 1], [28.2, 13.3, 2], [28.7, 14.1, 1], [28.9, 12.6, 1], [32.9, 70.2, 1], [37.2, 78.8, 1], [561.1, 794.7, 2]], "BEB_cross_section_Å²": {"12 eV": 0.41, "15 eV": 2.38, "20 eV": 5.59, "30 eV": 9.57, "50 eV": 12.4, "70 eV": 12.8, "100 eV": 12.1, "200 eV": 9.24, "500 eV": 5.26, "1000 eV": 3.15}, "its_peak": {"eV": 66, "Å²": 12.8}, "BEB_rate_coefficient_for_Maxwellian_electrons_m³_per_s": {"kT = 2 eV": {"value": 3.3e-16, "with_the_methods'_highest_and_lowest_ionisation_energies": [3.3e-16, 3.4e-16]}, "kT = 3 eV": {"value": 2.9e-15, "with_the_methods'_highest_and_lowest_ionisation_energies": [2.9e-15, 3e-15]}, "kT = 5 eV": {"value": 1.9e-14, "with_the_methods'_highest_and_lowest_ionisation_energies": [1.9e-14, 2e-14]}, "kT = 10 eV": {"value": 9.7e-14, "with_the_methods'_highest_and_lowest_ionisation_energies": [9.7e-14, 9.8e-14]}}, "on_G₀W₀'s_levels": {"G₀W₀_levels_[binding_eV,kinetic_eV,electrons,make-up]": [[10.4, 22.5, 2, "56% Br 4p"], [10.9, 19.5, 2, "99% Br 4p"], [11.0, 27.9, 1, "81% Br 4p"], [11.1, 21.9, 1, "94% Br 4p"], [11.4, 21.5, 2, "90% Br 4p"], [11.7, 40.1, 1, "51% O 2p, 46% Br 4p"], [12.1, 19.9, 1, "73% Br 4p"], [12.3, 43.1, 1, "54% O 2p, 42% Br 4p"], [12.4, 15.8, 1, "62% Br 4p, 26% Sb 5p"], [13.3, 40.2, 1, "51% O 2p, 28% Br 4p"], [13.5, 25.4, 1, "49% Br 4p, 24% O 2p"], [13.8, 31.4, 1, "41% Br 4p, 36% O 2p"], [13.8, 46.1, 1, "62% O 2p"], [14.7, 55.7, 1, "81% O 2p"], [18.0, 21.3, 2, "49% Sb 5s"], [24.2, 13.6, 2, "92% Br 4s"], [24.7, 15.6, 1, "81% Br 4s"], [24.8, 13.6, 1, "82% Br 4s"], [28.5, 69.7, 1, "79% O 2s"], [30.5, 76.3, 1, "84% O 2s"], [524.5, 794.0, 2, "100% O 1s", "DFT's"]], "BEB_cross_section_Å²": {"12 eV": 0.58, "15 eV": 2.82, "20 eV": 6.31, "30 eV": 10.6, "50 eV": 13.7, "70 eV": 14.0, "100 eV": 13.2, "200 eV": 10.0, "500 eV": 5.7, "1000 eV": 3.4}, "its_peak": {"eV": 64, "Å²": 14.0}, "BEB_rate_coefficient_for_Maxwellian_electrons_m³_per_s": {"kT = 2 eV": 4e-16, "kT = 3 eV": 3.4e-15, "kT = 5 eV": 2.2e-14, "kT = 10 eV": 1.1e-13}, "agreement": "Its first level, at 10.39 eV, is 1% above ωB97M-V's vertical ionisation energy without its spin–orbit shift. Its peak is 9% above that on Hartree–Fock's levels, and its rate at kT = 3 eV is 17% above theirs."}, "in_ωB97M-V": {"dipole_moment_D": 2.4, "mean_polarisability_Å³": 13.7}, "atoms_in_ωB97X-D3(BJ)_Å": "Sb 0.000 0.000 0.000; O 0.108 1.325 -1.403; Br 1.510 1.068 1.632; Br 1.619 -1.621 -0.914", "notes_on_the_results": {"doubts": ["The lowest state of SbOBr2⁺ at the neutral's structure differs from the neutral's by more than one electron's orbital, so a spectrum's first strong band may be another's."]}, "run_times": ["ωB97X-D3(BJ) relaxations of a neutral species, with its vibrations, and its single points in four functionals and with spin–orbit coupling, and its ions at that structure, its Hartree–Fock orbitals and its dipole in small fields, in PySCF (4 atoms): 702 s on 4 vCPUs (AMD EPYC).", "ωB97X-D3(BJ) single points of a neutral and its cation, with the neutral's Hartree–Fock orbitals and G0W0 levels, in PySCF (4 atoms): 110 s on 4 vCPUs (AMD EPYC)."]}